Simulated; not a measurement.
{"formula": "CrMnPd14", "space_group": "P4/mmm", "property": "orbital make-up of the electronic states", "method": {"name": "r²SCAN, with Löwdin's projections of the states", "program": "our DFT code", "known_error": "In our tests on 61 crystals, our DFT code and VASP agreed within 0.05 eV on a centre and 1 point on a share nine times in ten, but another choice of orbitals often changes a share by 10 to 60% of itself, and typically moves a centre by 0.1 eV, or by 0.3 for an early metal's d and 0.7 for a metal's p."}, "notes": ["Our DFT code projects the states on free atoms' orbitals, made orthogonal by Löwdin's method, and our own script averages over energy, so counts and shares are approximate.", "A shell's centre is the mean energy of the middle 80% of its filled states, over all its element's atoms, and its marks are the means around their 10% and 90% points. Its count includes its share of the bonds, so a formally empty shell has one too.", "Energies are from the Fermi level, and states are counted down to −12 eV, or −17 for Cr 3d. A shell may have gaps between its marks, so its centre is a mean and needn't be a level. Weight in a distant band can pull a mark far out, and the centre too.", "Densities of states are of both spins, and are converged to about 5%, except beside narrow peaks and in dips. Those at the Fermi level are averaged over about 0.1 eV, so beside a steep edge they take in its tail.", "The rest of the states lies in shells that aren't named, such as most elements' outer s, or in no orbital, as between the atoms. Most metals' empty p shells aren't projected on, so their neighbours' counts and shares take in part of that weight.", "The remaining notes are on the crystal's structure and ground state.", "r²SCAN puts the magnetic metals Cr, Fe and Co too low in energy beside many of their compounds, so one that has been made can seem unstable, most of all where that element is among its competing phases.", "r²SCAN can give a metal moments that are too large, or that the real one lacks, and can choose the wrong order."], "structure": {"cell": {"a": 5.512, "c": 7.823}, "sites": [["Cr", "1a", 0, 0, 0], ["Mn", "1c", 0.5, 0.5, 0], ["Pd", "1b", 0, 0, 0.5], ["Pd", "1d", 0.5, 0.5, 0.5], ["Pd", "2e", 0, 0.5, 0.5], ["Pd", "2f", 0, 0.5, 0], ["Pd", "8r", 0.2495, 0.2495, 0.2453]], "relaxed_in": "r²SCAN", "starting_structure": "a calculated one from the Alexandria database"}, "values": {"filled_shells": {"Cr 3d": {"electrons_per_atom": 4.8, "centre_eV": -1.98, "lower_mark_eV": -4.4, "upper_mark_eV": -0.3}, "Mn 3d": {"electrons_per_atom": 5.4, "centre_eV": -2.89, "lower_mark_eV": -4.7, "upper_mark_eV": -1.0}, "Pd 4d": {"electrons_per_atom": 9.3, "centre_eV": -2.62, "lower_mark_eV": -4.6, "upper_mark_eV": -0.6}}, "states_at_the_fermi_level_per_eV_per_atom": 1.17, "mean_states_per_eV_per_atom_in_ranges_from_the_fermi_level": {"−1.5 to 0 eV": 1.66, "−0.3 to 0 eV": 1.47, "0 to 0.3 eV": 0.9, "0 to 1.5 eV": 0.45}, "shares_at_the_fermi_level_percent": {"Pd 4d": 85, "Cr 3d": 9, "the rest": 6}, "states_at_the_fermi_level_per_eV_per_atom_of_its_element": {"Cr 3d": 1.6, "Mn 3d": 0.093, "Pd 4d": 1.13}}, "ground_state": {"method": "r²SCAN", "program": "our DFT code", "energy_above_hull_meV_per_atom": 2, "magnetic_order": "ferrimagnetic"}, "notes_on_the_results": {"notes": ["Within 1.5 eV of the Fermi level the density of states, per eV and atom and averaged over about 0.1 eV, is highest (1.99) at the lower end of that range. Within 1.5 eV of the Fermi level it is lowest (0.29) at +0.65 eV."]}, "run_times": {"this_property": ["Our DFT code, r²SCAN single point with density of states (16 atoms, 245 k-points, 1,296-point k-mesh for the density of states, spin-polarised): 79 s on 16 vCPUs (AMD EPYC)."]}}